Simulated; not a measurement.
{"formula": "KTlReCl6", "space_group": "P-31c", "property": "refractive index and optical absorption", "method": {"name": "r²SCAN+rVV10 by independent particles, moved to HSE06's gap, without excitons, local fields, phonons or spin–orbit coupling", "program": "dft", "known_error": "We have no test on magnets, and in our tests on 54 other crystals with direct gaps over 1.2 eV, it missed the refractive index measured below the gap by 3% on average."}, "notes": ["In a magnet one shift for all transitions is crude, and those within an ion's own shell, which colour many such crystals, are missing. With Tl, spin–orbit coupling could lower the edge by anything from almost nothing to about 1.2 eV, and no value from this spectrum is corrected for that. If p, d or f levels of Tl and Re form a band edge, spin–orbit coupling mixes them, which can brighten a weak or forbidden transition, though not one that parity forbids.", "Spin–orbit coupling, which is left out, may change the gap and this spectrum.", "The onsets share the error of HSE06's gap. In our one test on a magnet of a 4d or 5d metal HSE06's gap was about 2 eV wider than the measured one, and in 44 magnetic insulators of 3d metals it missed by 0.7 eV on average.", "The remaining notes are on the crystal's structure and ground state.", "Without a U, the gap in r²SCAN+rVV10 of a compound with moments on an open d shell can be several times too narrow.", "With spin–orbit coupling a gap in r²SCAN+rVV10 is usually too narrow, so it needn't be nearer the real one than the gap without.", "The magnetic orders were compared without spin–orbit coupling, which is strong on Re, and can change which is lowest.", "r²SCAN+rVV10 can choose the wrong magnetic order, or give one to a crystal that really has none."], "structure": {"cell": {"a": 7.453, "c": 11.207}, "sites": [["K", "2c", "1/3", "2/3", 0.25], ["Tl", "2b", 0, 0, 0], ["Re", "2d", "2/3", "1/3", 0.25], ["Cl", "12i", 0.0738, 0.4083, 0.6281]], "relaxed_in": "r²SCAN+rVV10", "starting_structure": "a calculated one from the Alexandria database"}, "values": {"refractive_index_at_long_wavelengths": 1.88, "electronic_permittivity": 3.55, "refractive_index_at_589_nm": 1.96, "refractive_index_at_589_nm_by_polarisation": {"across c": 1.96, "along c": 1.95}, "birefringence_at_long_wavelengths": 0.017, "birefringence_at_589_nm": 0.009, "abbe_number": 14, "onset_of_direct_absorption_at_1_per_μm_eV": 3.02, "onset_above_band_gap_eV": 0.06, "onset_of_direct_absorption_at_10_per_μm_eV": 3.17, "direct_absorption_at_589_nm_per_μm": 0, "efficiency_of_an_ideal_solar_cell_0.5_μm_thick_by_direct_absorption_percent": 2.9}, "ground_state": {"method": "r²SCAN+rVV10", "program": "dft", "energy_above_hull_meV_per_atom": 91, "magnetic_order": "antiferromagnetic"}, "notes_on_the_results": {"notes": ["Every transition is moved up by 1.02 eV, which makes the least direct gap 3.02 eV, as in HSE06. The band gap in HSE06 is 2.96 eV, and without phonons nothing is absorbed between the two.", "The transition across r²SCAN+rVV10's least direct gap, at L, is weak: its Kane energy 2|p|²/m is 0.10 eV, as a mean over polarisations (0.03 across c and 0.23 along c). No transition at that point up to 3.0 eV higher has a mean Kane energy of 1 eV.", "Up to 10 eV, the mean ε₂, smoothed by 0.1 eV, has 6 peaks, of which the lowest in energy and the most prominent are 1.1 at 3.2 eV, 2.0 at 4.3 eV, 4.2 at 5.1 eV and 4.7 at 7.9 eV.", "Sunlight (AM1.5G) offers 2.1 mA/cm² above the band gap of 2.96 eV, of which a film 500 nm thick on a mirror, with no reflection at its front, absorbs 1.2 by direct transitions. With only the radiative loss of a perfect absorber with that gap, a film's efficiency would be 2.9%."]}, "run_times": {"this_property": ["HSE06 single point with band energies (18 atoms, 18 k-points, bands at 4 k-points, spin-polarised): 91 s on 16 vCPUs (AMD EPYC).", "r²SCAN+rVV10 single point with independent-particle optics (18 atoms, 81 k-points, 184 bands, k·p interpolation between the k-points, spin-polarised): 90 s on 16 vCPUs (Intel Xeon).", "r²SCAN+rVV10 single point with independent-particle optics (18 atoms, 81 k-points, 1 k-point for the optics, 44 empty bands, spin-polarised): 58 s on 16 vCPUs (Intel Xeon).", "Together these used 64 vCPU-minutes."]}}